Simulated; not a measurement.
{"formula": "TiWMn2", "space_group": "P4/mmm", "property": "plasma frequency and Fermi velocity", "method": {"name": "r²SCAN", "program": "The DFT code and BoltzTraP2 26.3.1", "known_error": "In our tests on 28 metals, its plasma frequencies missed the measured ones by 13% in the median and were mostly too high, most of all in the magnets Fe and FeSn, at 1.7 and 2.6 times the measured."}, "notes": ["BoltzTraP2 interpolated the bands from 6072 irreducible k-points. The sums over the Fermi surface are at 300 K, without spin–orbit coupling. The plasma frequency is Drude's, unscreened. All electrons are taken to have one mean free path λ, which isn't calculated. Correlations that make electrons heavier are left out."], "caution": "The crystal's structure or ground state is in some doubt; see the notes after the results.", "structure": {"cell": {"a": 2.968, "c": 5.94}, "sites": [["Ti", "1a", 0, 0, 0], ["W", "1b", 0, 0, 0.5], ["Mn", "2h", 0.5, 0.5, 0.2545]], "relaxed_in": "r²SCAN", "starting_structure": "a calculated one from the Open Quantum Materials Database"}, "values": {"plasma_frequency_eV": 4.15, "rms_fermi_velocity_1e5_m_per_s": 5.99, "resistivity_times_mean_free_path_1e-16_ohm_m2": 18.0, "lowest_plasma_frequency_eV": 3.85, "highest_plasma_frequency_eV": 4.3, "resistivity_times_mean_free_path_along_best_axis_1e-16_ohm_m2": 17.2, "resistivity_times_mean_free_path_along_worst_axis_1e-16_ohm_m2": 19.8}, "ground_state": {"method": "r²SCAN", "program": "dft", "energy_above_hull_meV_per_atom": 53, "magnetic_order": "none"}, "notes_on_the_results": {"notes": ["The plasma frequency is 4.30 eV in the ab plane and 3.85 along c, with a root mean square of 4.15. On their own k-mesh, these sums have 0.24 states per eV and atom at the Fermi level.", "The resistivity times λ is 17.2 × 10⁻¹⁶ Ω m² in the ab plane and 19.8 along c, with a harmonic mean of 18.0.", "The remaining notes are on the crystal's structure and ground state.", "Another structure of this formula, one from the Materials Project in space group Fm-3m, lies 27 meV per atom below the crystal."]}, "run_times": {"this_property": ["r²SCAN single point with band energies, 7 runs (4 atoms, 800 k-points): from 7 s (bands at 140 k-points) to 16 s (bands at 858 k-points) on 4 vCPUs (AMD EPYC), summing to 62 s.", "r²SCAN single point with band energies, 4 runs (4 atoms, 800 k-points): from 8 s to 9 s (both of those: bands at 2,024 k-points) on 16 vCPUs (AMD EPYC), summing to 35 s.", "BoltzTraP2, band interpolation and Boltzmann transport, 4 runs (4 atoms, 4 bands): from 5 s (140 irreducible k-points) to 42 s (2,176 irreducible k-points) on 4 vCPUs (AMD EPYC), summing to 67 s.", "BoltzTraP2, band interpolation and Boltzmann transport (4 atoms, 4 bands, 6,072 irreducible k-points): 3.0 min on 32 vCPUs (AMD EPYC).", "Together these used 1.9 vCPU-hours."]}}